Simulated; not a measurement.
{"formula": "Sr4OI6", "space_group": "P6_3mc", "property": "band gap", "method": {"name": "HSE06, without phonons or spin–orbit coupling, but for the values that name the coupling", "program": "dft", "known_error": "In our tests on crystals other than halides to which it gave 4 to 6 eV, HSE06 missed 14 measured band gaps by 0.4 eV on average, nearly always too narrow, and 28 edges of absorption by as much, either way."}, "notes": ["The change that spin–orbit coupling makes to the gap is from HSE06 made self-consistent with it.", "HSE06's band edges weren't searched for again with the coupling, so its gap with that may really be narrower."], "caution": "The crystal's structure or ground state is in some doubt; see the notes after the results.", "structure": {"cell": {"a": 10.465, "c": 8.068}, "sites": [["Sr", "2b", "1/3", "2/3", 0], ["Sr", "6c", 0.2061, 0.7939, 0.3881], ["O", "2b", "1/3", "2/3", 0.2952], ["I", "6c", 0.1342, 0.8658, 0.01], ["I", "6c", 0.4649, 0.5351, 0.6948]], "relaxed_in": "r²SCAN+rVV10", "starting_structure": "a measured one from the Crystallography Open Database"}, "values": {"band_gap_eV": 4.78, "gap_type": "direct", "valence_top_at": "Γ", "conduction_bottom_at": "Γ", "least_direct_gap_eV": 4.78, "band_gap_with_spin_orbit_eV": 4.57, "least_direct_gap_with_spin_orbit_eV": 4.57}, "ground_state": {"method": "r²SCAN+rVV10", "program": "dft", "energy_above_hull_meV_per_atom": 0, "band_gap_eV": 4.39, "band_gap_with_spin_orbit_eV": 4.18, "magnetic_order": "none"}, "notes_on_the_results": {"notes": ["The remaining notes are on the crystal's structure and ground state.", "The ground state's band edges weren't searched for again with spin–orbit coupling, so its gap with that may be too wide."]}, "run_times": {"this_property": ["HSE06 single point with band energies, 2 runs (22 atoms): 15 s (2×2×2 k-mesh, bands at 1 k-point) and 1.7 min (12 k-points, bands at 7 k-points) on 16 vCPUs (AMD EPYC).", "HSE06+SOC single point with band energies (22 atoms, 2×2×2 k-mesh, bands at 1 k-point): 2.0 min on 32 vCPUs (AMD EPYC).", "Together these used 97 vCPU-minutes."]}}